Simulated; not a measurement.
{"formula": "AgMg2GaS4", "space_group": "I-42m", "property": "phonon spectrum", "method": {"name": "harmonic phonons by finite displacements in r²SCAN", "program": "The DFT code for the forces and phonopy 4.13 for the interpolation, with our own scripts for the force constants and sums", "known_error": "In our tests of r²SCAN on insulators without moments, the highest optical frequency at Γ, without any longitudinal shift, was typically 1.3% from the measured one (91 crystals) and the entropy at 298 K 1.2% (62), with nine in ten within about 6 and 4%, but one soft polar mode was 30% too low."}, "notes": ["The force constants are from frozen waves at 4 distinct wavevectors, on a superlattice that is at least 11 Å across.", "The LO–TO splitting is from Born charges and ε∞ found by perturbation theory with r²SCAN.", "The optical frequencies at Γ are without the shift of the longitudinal modes.", "The sums over the modes are given whether or not the crystal survives to each temperature, and leave out anharmonicity and thermal expansion.", "An instability between the calculated wavevectors could be missed, as could a weak one to a uniform strain.", "The Debye temperature is that of a Debye spectrum with the same mean frequency, and can lie far from the usual one, which rests on the sound waves.", "The dispersion's lines are in the reciprocal axes of the conventional cell, and run from Γ up to the wave that doubles the primitive cell. A point with * is interpolated, which is least sure for the lowest branches, and can make a real mode imaginary. At ζ = 0 the longitudinal modes have their shift for that direction.", "Wavevectors q are in the reciprocal axes of the conventional cell.", "The remaining notes are on the crystal's structure and ground state.", "r²SCAN puts Cu's and Ag's filled d levels too high, so such a compound's gap is typically 0.6 to 1.1 eV too narrow, and can close."], "structure": {"cell": {"a": 5.737, "c": 10.749}, "sites": [["Ag", "2a", 0, 0, 0], ["Mg", "4d", 0, 0.5, 0.25], ["Ga", "2b", 0, 0, 0.5], ["S", "8i", 0.2285, 0.2285, 0.3763]], "relaxed_in": "r²SCAN", "starting_structure": "a calculated one from the Alexandria database"}, "values": {"has_imaginary_modes": false, "highest_frequency_cm-1": 410, "optical_frequencies_at_gamma_cm-1": [61, 63, 63, 143, 143, 145, 193, 193, 205, 252, 272, 307, 310, 310, 340, 343, 343, 347, 353, 356, 356], "highest_longitudinal_frequency_at_gamma_cm-1": 410, "frequencies_at_zone_boundary_cm-1": {"q = (1/2, 0, 1/2)": [43, 54, 61, 75, 93, 105, 140, 143, 160, 171, 185, 204, 238, 247, 293, 311, 337, 338, 345, 346, 355, 358, 374, 386], "q = (1/2, 1/2, 0)": [45, 48, 48, 71, 80, 97, 103, 124, 173, 176, 194, 224, 229, 271, 292, 329, 330, 341, 344, 345, 352, 353, 355, 377], "q = (0, 0, 1)": [47, 47, 50, 89, 89, 113, 114, 114, 131, 184, 192, 192, 230, 298, 304, 325, 325, 332, 340, 340, 360, 360, 367, 402]}, "dispersion_cm-1": {"(ζ, 0, 0)": {"ζ = 0": [0, 0, 0, 61, 63, 63, 143, 143, 145, 193, 198, 205, 252, 272, 307, 310, 315, 340, 343, 347, 353, 354, 356, 407], "ζ = 1/4*": [33, 40, 54, 64, 78, 82, 129, 142, 154, 172, 196, 214, 248, 260, 303, 305, 325, 341, 343, 351, 352, 354, 359, 401], "ζ = 1/2*": [42, 58, 59, 81, 97, 97, 128, 150, 163, 164, 190, 205, 241, 244, 297, 305, 339, 344, 344, 347, 354, 359, 367, 388], "ζ = 3/4*": [46, 53, 56, 87, 94, 102, 117, 128, 161, 183, 184, 192, 235, 263, 300, 317, 337, 341, 346, 346, 351, 364, 368, 389], "ζ = 1": [47, 47, 50, 89, 89, 113, 114, 114, 131, 184, 192, 192, 230, 298, 304, 325, 325, 332, 340, 340, 360, 360, 367, 402]}, "(ζ, ζ, 0)": {"ζ = 0": [0, 0, 0, 61, 63, 63, 143, 143, 145, 193, 198, 205, 252, 272, 307, 310, 315, 340, 343, 347, 353, 354, 356, 407], "ζ = 1/8*": [24, 30, 45, 64, 64, 77, 131, 144, 152, 186, 188, 215, 250, 266, 303, 314, 315, 341, 343, 351, 351, 355, 355, 403], "ζ = 1/4*": [40, 45, 59, 66, 81, 106, 116, 141, 152, 176, 178, 223, 244, 262, 297, 314, 322, 340, 346, 351, 352, 356, 357, 394], "ζ = 3/8*": [47, 47, 53, 69, 94, 100, 111, 121, 166, 176, 185, 223, 236, 267, 293, 322, 328, 342, 345, 348, 353, 354, 356, 383], "ζ = 1/2": [45, 48, 48, 71, 80, 97, 103, 124, 173, 176, 194, 224, 229, 271, 292, 329, 330, 341, 344, 345, 352, 353, 355, 377]}, "(0, 0, ζ)": {"ζ = 0": [0, 0, 0, 61, 63, 63, 143, 143, 145, 193, 193, 215, 252, 272, 310, 310, 318, 340, 343, 343, 347, 356, 356, 410], "ζ = 1/4*": [19, 19, 36, 65, 65, 65, 139, 139, 141, 193, 193, 212, 249, 275, 313, 313, 313, 343, 343, 345, 347, 356, 356, 409], "ζ = 1/2*": [35, 35, 50, 72, 72, 88, 130, 131, 131, 193, 193, 203, 241, 284, 308, 318, 318, 341, 342, 342, 357, 357, 357, 406], "ζ = 3/4*": [44, 44, 51, 82, 82, 117, 118, 120, 120, 191, 193, 193, 233, 293, 305, 323, 323, 335, 341, 341, 359, 359, 364, 403], "ζ = 1": [47, 47, 50, 89, 89, 113, 114, 114, 131, 184, 192, 192, 230, 298, 304, 325, 325, 332, 340, 340, 360, 360, 367, 402]}}, "density_of_states": {"bin_width_cm-1": 25, "percent_of_modes": [0, 7, 8, 8, 6, 5, 5, 7, 3, 5, 3, 4, 5, 16, 13, 4, 1]}, "mean_frequency_cm-1": 222, "mean_frequency_by_element_cm-1": {"Ag": 69, "Mg": 257, "Ga": 183, "S": 253}, "debye_temperature_of_the_mean_frequency_K": 426, "widest_gap_cm-1": 0, "zero_point_energy_meV_per_atom": 41.3, "vibrational_free_energy_meV_per_atom": {"50 K": 41, "100 K": 37, "200 K": 21, "298 K": -5, "600 K": -126, "1000 K": -345}, "vibrational_entropy_J_per_K_mol_atoms": {"50 K": 3.8, "100 K": 10.0, "200 K": 21.2, "298 K": 29.6, "600 K": 46.0, "1000 K": 58.5}, "isochoric_heat_capacity_J_per_K_mol_atoms": {"50 K": 6.1, "100 K": 12.4, "200 K": 19.6, "298 K": 22.2, "600 K": 24.2, "1000 K": 24.7}, "isochoric_specific_heat_at_298_K_J_per_g_K": 0.502, "mean_on_site_force_constant_N_per_m": {"Ag": 44, "Mg": 111, "Ga": 187, "S": 140}, "rms_displacement_along_one_axis_at_298_K_Å": {"Ag": 0.157, "Mg": 0.114, "Ga": 0.1, "S": 0.107}, "rms_displacement_along_one_axis_at_0_K_Å": {"Ag": 0.053, "Mg": 0.06, "Ga": 0.044, "S": 0.053}, "rms_displacement_by_axis_at_298_K_Å": {"Ag": {"c": 0.174, "perpendicular to c": 0.148}, "Mg": {"c": 0.118, "perpendicular to c": 0.113}, "Ga": {"c": 0.099, "perpendicular to c": 0.101}, "S": {"c": 0.11, "perpendicular to c": 0.105}}}, "ground_state": {"method": "r²SCAN", "program": "dft", "energy_above_hull_meV_per_atom": 12, "magnetic_order": "none"}, "notes_on_the_results": {"notes": ["The zone's boundary is listed only where a wave doubles the cell. The softest mode there has 87% of its kinetic energy on Ag, and moves the atoms mostly along c. Ag moves furthest.", "The spectrum has no gap wider than 6 cm⁻¹."]}, "run_times": {"this_property": ["r²SCAN single point, 11 runs (8 atoms, 128 k-points): 10 to 21 s each on 4 vCPUs (AMD EPYC), summing to 2.8 min.", "r²SCAN single point, 24 runs (16 atoms, 64 k-points): 7 to 16 s each on 16 vCPUs (AMD EPYC), summing to 4.2 min.", "r²SCAN DFPT permittivity and Born charges with their ground state (8 atoms, 5×5×5 k-mesh, further k-points of its own for the field's response): 34 s on 4 vCPUs (Intel Xeon 6975P-C).", "phonopy, phonon spectrum and thermal properties from given force constants (8 atoms): 2 s on 4 vCPUs (Intel Xeon).", "phonopy, phonon density of states from given force constants (8 atoms): 1 s on 4 vCPUs (Intel Xeon).", "phonopy, phonon dispersion from given force constants (8 atoms): 1 s on 4 vCPUs (Intel Xeon).", "Together these used 81 vCPU-minutes."]}}